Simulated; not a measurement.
{"formula": "VRuIrZn", "space_group": "F-43m", "property": "optical response and colour of a metal", "method": {"name": "r²SCAN", "program": "dft", "known_error": "In our tests on 21 metals, its reflectance near 633 nm missed the measured one by 4 percentage points in the median, but by 19 to 28 in copper, TiN and AuAl₂, and in an earlier test by 38 in VN."}, "notes": ["The spectrum is that of independent particles, without local fields or spin–orbit coupling. The free electrons' damping isn't calculated, but taken as 0.1 eV. The transitions between bands are smeared by 0.1 eV, and their lifetimes, which would smooth peaks and dips, are left out.", "A reflectance is a flat surface's at normal incidence, and the colour is that of its mirror reflection in daylight. They and ε are means over polarisations. The film is free-standing and has that mean ε, and the sunlight is AM1.5G. The sphere is far smaller than the wavelength, and a value for a range is a mean over photon energy.", "The lowest plasmon is taken as the first energy at which ε₁ rises through zero with an ε₂ under 2, or under 5 if that zero is sharp. The strongest peak of energy loss can lie far higher. Over 8 eV ε₁ often grazes zero, so the plasmon can be many eV wide, and another zero could have counted. Its energy hasn't been tested against measurement."], "structure": {"cell": {"a": 5.979}, "sites": [["V", "4a", 0, 0, 0], ["Ru", "4c", 0.25, 0.25, 0.25], ["Ir", "4d", 0.75, 0.75, 0.75], ["Zn", "4b", 0.5, 0.5, 0.5]], "relaxed_in": "r²SCAN", "starting_structure": "a calculated one from the Alexandria database"}, "values": {"unscreened_plasma_energy_of_free_electrons_eV": 2.08, "lowest_plasmon_eV": 15.75, "interband_onset_eV": null, "reflectance_percent": {"450 nm": 69, "550 nm": 66, "633 nm": 65, "650 nm": 65}, "permittivity_at_633_nm": {"ε1": 22, "ε2": 54}, "interband_ε2": {"0.5 eV": 1.8, "0.75 eV": 14, "1 eV": 16, "1.25 eV": 27, "1.5 eV": 42, "2 eV": 53, "3 eV": 36, "5 eV": 9.5}, "colour_CIELAB": {"L*": 85, "a*": 1, "b*": -2, "C*": 2}, "sunlight_absorbed_by_an_opaque_piece_percent": 37, "daylight_through_a_10_nm_film_percent": 7, "absorption_of_a_small_sphere_in_water_um2_per_um3": {"400 to 700 nm": 5.3, "700 to 1350 nm": 1.3}, "mean_interband_ε2_from_800_to_2500_nm": 20}, "ground_state": {"method": "r²SCAN", "program": "dft", "energy_above_hull_meV_per_atom": 0, "magnetic_order": "none"}, "notes_on_the_results": {"notes": ["The mean ε₁ first rises through zero at 0.30 eV, but with an ε₂ of 17 that is too damped to count as a plasmon. The lowest zero that is sharp, or has little loss, is the plasmon at 15.75 eV.", "Up to 8 eV, the mean ε₂ of the transitions between bands has a local peak of 55 at 1.9 eV. It is already over 1 at 0.3 eV, the lowest energy that is looked at, so no onset is given. A clear window, in which it stays under 1 just above the plasmon, is looked for only where the plasmon lies under 5 eV.", "The absorption of a small sphere of it in water has no strong, clear peak between 0.5 and 5 eV, but rises to 52 μm² per μm³ by 5 eV. The sphere's plasmon needs ε₁ near −3.5 and a small ε₂."]}, "run_times": {"this_property": ["r²SCAN single point with independent-particle optics (4 atoms, 10×10×10 k-mesh, 33 empty bands): 96 s on 4 vCPUs (AMD EPYC)."]}}